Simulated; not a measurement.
{"title": "On bare α-Al₂O₃(0001), one Al atom takes 1 acac", "sort": "removal by an acid", "process": "A model of a step in thermal atomic layer etching. Materials and reagents are varied systematically, so this pair needn't be a known or workable etch.", "surface": "bare α-Al₂O₃(0001). The reacting atom is one of the top Al atoms, chosen for its low coordination. It starts with 3 O as neighbours.", "notation": "Each energy is that of its equation's right side less the left, so it's negative where energy is released. What isn't in square brackets is a gas. acac is acetylacetonate.", "series": [{"series": "On oxides, a metal atom takes 1 acac", "what_changes": "the surface", "here": "bare α-Al₂O₃(0001)"}, {"series": "On bare α-Al₂O₃(0001), one Al atom takes 1 of an anionic ligand", "what_changes": "the ligand", "here": "acac"}, {"series": "On bare α-Al₂O₃(0001), one Al atom takes one acac after another", "what_changes": "their number", "here": 1}], "method": {"slab": "The slab was cut from the bulk crystal, with 4 Al–O₃–Al layers, of which the lowest is held. Its back is bare and relaxed. For this record DFT relaxed all but the 35 held atoms of the slab's 140 (Al₅₆O₈₄), in a periodic cell of 12.58 by 12.58 Å at 120° (1.37 nm²) that is 27.5 Å high.", "dft": "Plane-wave PAW DFT in our DFT code, with a cutoff of 570 eV (around which the plane waves fade out), the Γ point alone, Gaussian smearing of 0.02 eV and a dipole correction. Each gas is one molecule in a box, at the same cutoff. Structures were converged on r²SCAN+rVV10's own forces, to 0.03 eV/Å unless a doubt says otherwise, by our optimiser, in which a learned potential only chooses the next point. Each energy is then a single point with a search for lower electronic states, magnetic ones included. The values in HSE06-D3(BJ), rev-vdW-DF2, RPBE and ωB97M-V are such single points on r²SCAN+rVV10's structures, and not those methods' own minima or saddles. RPBE has no dispersion term, so can put a state that dispersion binds, as it does a large adsorbed molecule, far too high.", "search": "Each changed surface was searched with the potential PET-MAD-S 1.6, learned from r²SCAN without spin, with D3(BJ) added, in 480 relaxations from random starts, short hot dynamics, ligands placed anew, hops of anions and hops of protons. Only forms in which every ligand is whole and bonded to the reacting atom, and no other metal atom has moved by over 1.6 Å, were counted. Those counts include a deeper search, from new starts and with more moves of anions, for the surface with 1 acac on its Al atom and 1 H on its O atoms. More starts were then made from these states' forms and their relatives' (with other ligands, or more or fewer, on this slab or a like one), and most were first relaxed and ranked with a second learned potential. Such a start led DFT to the given form of [the surface with 1 acac on its Al atom and 1 H on its O atoms]. This record's counts and times leave out that ranking, and the starts that weren't kept. Molecules' shapes and spins were searched with the learned potential OrbMol-v2. DFT relaxed the lowest one or few of each, and its own lowest is given. A lower form may exist."}, "known_errors": ["This sort missed our check against whether acetylacetone etches oxide powders continuously, a little or not at all, which tests only an order. Over 9 cases, the energy of an atom's whole removal from one flat face in r²SCAN+rVV10 put 7 of 20 like pairs (35%) in the measured order, where the mark was 75% and chance gives 50%. So these energies alone don't tell which oxides an acid etches. No other acid was tested. Split afterwards, 4 of 6 pairs of one valence were right, but only 3 of the other 14. The likely reason is that these energies lack the entropy of the gas that is used up, and so favour a metal that takes more ligands.", "A search with twice the effort and another seed led DFT to a form of one of the changed surfaces over 0.1 eV lower in 11 of 46 repeated cases (by up to 1.33 eV). Those repeats were made without any deeper search. On halides, slabs with 1.5 to 2.1 times the atoms changed 12 cases' energies by 0.076 eV on average (2.1% of their mean size), and by at most 0.22. VASP, on the same structures and where it found the same total moments, changed 26 cases' energies by 0.035 eV on average (1.3% of their mean size), and by at most 0.18. A finer k-mesh changed 24 cases' energies by 0.007 eV on average (0.2% of their mean size), and by at most 0.08.", "With two or more ligands on the atom, one search alone can miss a far lower form. ", "Molecules and crystals passed our check of the changes between like cases, against measured or tabulated enthalpies, which include the vibrations that these energies lack. r²SCAN+rVV10's mean errors, with their shares of the enthalpies' mean size, were 0.17 eV (5%) for 19 sublimations of halides, 0.10 eV (9%) for 13 gaseous dimers and adducts, 0.31 eV (33%) for 9 gas reactions that each exchange two to four F for Cl (half of it from InF₃ alone) and 0.33 eV (35%) for 4 reactions that form gaseous acetylacetonates. In the first two groups its values mostly lie above the enthalpies. On r²SCAN+rVV10's structures the four shares were 4, 8, 50 and 52% in HSE06-D3(BJ); 11, 10, 39 and 46% in rev-vdW-DF2; 43, 42, 41 and 53% in RPBE; 4, 5, 35 and 24% in ωB97M-V.", "Energies are electronic ones, extrapolated to no smearing, with no zero-point, thermal or entropy terms and no spin–orbit coupling. They hold for this slab and coverage, and the slab's size wasn't varied for this case.", "These are differences between minima. No barrier was calculated, nor any decomposition of the ligands, and each gas is the one written molecule, though some would condense or form larger ones."], "values": [{"quantity": "energy to take up the last ligand from its acid", "definition": "[the starting surface] + Hacac → [the surface with 1 acac on its Al atom and 1 H on its O atoms]", "eV": {"r²SCAN+rVV10": -3.4, "HSE06-D3(BJ)": -3.41, "rev-vdW-DF2": -3.04, "RPBE": -1.83, "ωB97M-V": -3.42}, "agreement": "The 4 methods with dispersion agree on the sign, and span 0.38 eV, or 11% of r²SCAN+rVV10's value. RPBE, without dispersion, has the same sign as r²SCAN+rVV10."}], "states": {"about": "All of these are r²SCAN+rVV10's, unless a key names another method. An atom's number is its place in the cell, and a bonded neighbour is any atom within about 1.3 times the sum of the covalent radii. A slab's gap and edges are those of the whole thin slab at its k-points, surface states and underside included, so they aren't the material's own. The dipole is the whole cell's, and is positive where its positive end is on top. Numbers differ from state to state. Positions are those of the reacting atom, its ligands and their bonded neighbours, or of the atoms around a vacancy, with the vacuum along +z.", "each": [{"state": "the starting surface", "formula": "Al₅₆O₈₄", "bonded_neighbours_Å": {"Al139": "O130 1.69, O126 1.69, O118 1.69"}, "bonds_that_tie_it_to_the_surface_Å": {"Al139": [1.69, 1.69, 1.69]}, "bader_charges_e": {"Al139": 2.55}, "gap_eV": {"r²SCAN+rVV10": 5.37, "HSE06-D3(BJ)": 6.18}, "band_edges_from_the_vacuum_eV": {"r²SCAN+rVV10": {"highest_filled": -6.65, "lowest_empty": -1.28}, "HSE06-D3(BJ)": {"highest_filled": -7.37, "lowest_empty": -1.19}}, "dipole_e_Å": 0.01, "positions_Å": "O118 10.56 3.56 12.62; O126 8.71 5.81 12.62; O130 7.69 3.08 12.62; Al139 8.98 4.15 12.76"}, {"state": "the surface with 1 acac on its Al atom and 1 H on its O atoms", "formula": "Al₅₆C₅H₈O₈₆", "other_starts_relaxed_by_dft_lie_higher_by_eV": [0.27, 0.34, 0.34, 0.38], "bonded_neighbours_Å": {"Al139": "O126 1.73, O130 1.74, O118 1.75, O148 1.82", "H141": "O132 0.97"}, "bonds_that_tie_it_to_the_surface_Å": {"Al139": [1.73, 1.74, 1.75]}, "ligands'_bonds_to_metal_atoms_Å": ["acac: O142–Al134 1.79, O148–Al139 1.82"], "rise_from_its_starting_place_Å": 0.43, "bader_charges_e": {"Al139": 2.59, "O142": -1.38, "O148": -1.37, "sum over the ligands": -0.88}, "gap_eV": {"r²SCAN+rVV10": 3.47, "HSE06-D3(BJ)": 4.43}, "band_edges_from_the_vacuum_eV": {"r²SCAN+rVV10": {"highest_filled": -6.34, "lowest_empty": -2.87}, "HSE06-D3(BJ)": {"highest_filled": -6.95, "lowest_empty": -2.52}}, "dipole_e_Å": 0.06, "positions_Å": "O118 10.53 3.54 12.55; O126 8.73 5.74 12.63; O130 7.73 3.11 12.60; O132 12.23 1.54 12.71; Al134 13.57 2.68 13.25; Al139 9.01 4.13 13.19; H141 11.57 1.39 13.41; O142 13.16 2.73 15.00; C143 12.01 3.22 15.35; C144 11.92 4.70 15.51; C145 10.94 2.36 15.57; C146 9.59 2.70 15.44; C147 8.53 1.69 15.74; O148 9.20 3.84 14.97; H149 11.16 4.98 16.23; H150 11.65 5.14 14.55; H151 12.90 5.08 15.79; H152 11.17 1.31 15.73; H153 7.72 2.18 16.28; H154 8.91 0.84 16.30; H155 8.12 1.33 14.79"}, {"state": "Hacac", "formula": "C₅H₈O₂", "bonded_neighbours_Å": {"H1": "O8 1.03"}, "bader_charges_e": {"H1": 0.65, "O8": -1.2}}]}, "run_times": ["r²SCAN+rVV10 relaxation in our DFT code, with the learned potential PET-MAD choosing the steps, 6 runs (140 to 155 atoms): 36 to 93 s each on 16 vCPUs (AMD EPYC, Intel Xeon 6975P-C).", "r²SCAN+rVV10 single point in our DFT code, with a search for lower electronic states, 6 runs (140 to 155 atoms): 47 to 124 s each on 16 vCPUs (AMD EPYC, AMD EPYC 9755).", "search for low forms with the learned potential PET-MAD and D3(BJ), 4 runs (142 to 155 atoms): 1,704 to 5,005 s each on 16 vCPUs (AMD EPYC, Intel Xeon).", "search for low forms with the learned potential PET-MAD and D3(BJ) (140 atoms): 2,277 s on 32 vCPUs (Intel Xeon).", "rev-vdW-DF2 single point in our DFT code, with a search for lower electronic states, 2 runs (140 to 155 atoms): 32 to 96 s each on 16 vCPUs (AMD EPYC, AMD EPYC 9755).", "RPBE single point in our DFT code, with a search for lower electronic states, 2 runs (140 to 155 atoms): 20 to 60 s each on 16 vCPUs (AMD EPYC, AMD EPYC 9755).", "HSE06-D3(BJ) single point in our DFT code, with a search for lower electronic states (140 atoms): 16 s on one H200.", "ωB97M-V single point in our DFT code, with a search for lower electronic states (140 atoms): 20 s on one H200.", "HSE06-D3(BJ) single point in our DFT code, with a search for lower electronic states (155 atoms): 16 s on one H100.", "ωB97M-V single point in our DFT code, with a search for lower electronic states (155 atoms): 32 s on one H100.", "search for a molecule's low forms with the learned potential OrbMol-v2 (15 atoms): 105 s on 8 vCPUs (AMD EPYC).", "r²SCAN+rVV10 relaxation of a molecule in our DFT code, with the learned potential OrbMol-v2 choosing the steps (15 atoms): 28 s on 16 vCPUs (AMD EPYC).", "r²SCAN+rVV10 single point of a molecule in our DFT code, with a search for lower electronic states (15 atoms): 48 s on 8 vCPUs (AMD EPYC).", "rev-vdW-DF2 single point of a molecule in our DFT code, with a search for lower electronic states (15 atoms): 30 s on 8 vCPUs (AMD EPYC).", "RPBE single point of a molecule in our DFT code, with a search for lower electronic states (15 atoms): 18 s on 8 vCPUs (AMD EPYC).", "HSE06-D3(BJ) single point of a molecule in our DFT code, with a search for lower electronic states (15 atoms): 13 s on one H200.", "ωB97M-V single point of a molecule in our DFT code, with a search for lower electronic states (15 atoms): 21 s on one H200."]}